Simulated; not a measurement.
{"formula": "Na2CaZn2Se4", "space_group": "C2/m", "property": "refractive index and optical absorption", "method": {"name": "r²SCAN+rVV10 by independent particles, moved to HSE06's gap, without excitons, local fields, phonons or spin–orbit coupling", "program": "dft", "known_error": "In our tests on 54 crystals with direct gaps over 1.2 eV, it missed the refractive index measured below the gap by 3% on average, while Abbe numbers were about a quarter too high, and absorption near the edge was often only half the measured."}, "notes": ["The onsets share the error of HSE06's gap. In our tests on 150 semiconductors to which it gave 1 to 4 eV, HSE06 missed the measured gap by 0.3 eV on average, and was up to about 1 eV too narrow in ionic ones.", "The remaining notes are on the crystal's structure and ground state.", "The gap in r²SCAN+rVV10 is typically 20 to 30% too narrow, by our tests."], "values": {"refractive_index_at_long_wavelengths": 2.26, "electronic_permittivity": 5.1, "refractive_index_at_589_nm": 2.39, "refractive_index_at_589_nm_by_polarisation": {"nearly perpendicular to the ab plane": 2.35, "along b": 2.4, "at 9° from a": 2.41}, "birefringence_at_long_wavelengths": 0.047, "birefringence_at_589_nm": 0.059, "abbe_number": null, "onset_of_direct_absorption_at_1_per_μm_eV": 2.81, "onset_above_band_gap_eV": 0.22, "onset_of_direct_absorption_at_10_per_μm_eV": 4.02, "direct_absorption_at_589_nm_per_μm": 0, "efficiency_of_an_ideal_solar_cell_0.5_μm_thick_by_direct_absorption_percent": 7.1}, "structure": {"cell": {"a": 15.559, "b": 3.993, "c": 7.929, "beta": 118.37}, "sites": [["Na", "4i", 0.1145, 0, 0.5633], ["Ca", "2a", 0, 0, 0], ["Zn", "4i", 0.3288, 0, 0.0273], ["Se", "4i", 0.2223, 0, 0.1916], ["Se", "4i", 0.497, 0, 0.2613]], "relaxed_in": "r²SCAN+rVV10", "starting_structure": "a calculated one from the Alexandria database"}, "ground_state": {"method": "r²SCAN+rVV10", "program": "dft", "energy_above_hull_meV_per_atom": 57, "magnetic_order": "none"}, "notes_on_the_results": {"notes": ["Every transition is moved up by 0.49 eV, which makes the least direct gap 2.65 eV, as in HSE06. The band gap in HSE06 is 2.59 eV, and without phonons nothing is absorbed between the two.", "The transition across r²SCAN+rVV10's least direct gap, at Γ, is allowed: its Kane energy 2|p|²/m is 1.82 eV, as a mean over polarisations.", "Some polarisation reaches 1 per μm at 2.67 eV, and at 3.14 eV all of them do, a spread of 0.47 eV. The first polarisation lies at 23° from c and the last at 55° from a, 87° apart.", "Up to 10 eV, the mean ε₂, smoothed by 0.1 eV, has a peak of 9.3 at 5.9 eV.", "The mean index rises by 0.1184 from 656 to 486 nm, for an Abbe number of 11.7, which doesn't count, since the crystal absorbs at or near those wavelengths.", "Sunlight (AM1.5G) offers 5.2 mA/cm² above the band gap of 2.59 eV, of which a film 500 nm thick on a mirror, with no reflection at its front, absorbs 3.4 by direct transitions. With only the radiative loss of a perfect absorber with that gap, a film's efficiency would be 7.1%."]}, "run_times": {"this_property": ["HSE06 single point with band energies (9 atoms, 48 k-points, bands at 3 k-points): 25 s on 16 vCPUs (Intel Xeon).", "r²SCAN+rVV10 single point with independent-particle optics (9 atoms, 80 k-points, 104 bands, k·p interpolation between the k-points): 91 s on 4 vCPUs (Intel Xeon).", "r²SCAN+rVV10 single point with independent-particle optics (9 atoms, 80 k-points, 1 k-point for the optics, 21 empty bands): 46 s on 4 vCPUs (Intel Xeon).", "Together these used 16 vCPU-minutes."]}}